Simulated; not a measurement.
{"material": "amorphous Si₇₄Ba₂₆ oxide", "family": "silicate glasses and oxynitrides", "design": {"base": "Si", "second": "Ba", "second_percent": 26, "third": null, "third_percent": 0, "fourth": null, "fourth_percent": 0, "nitrogen": 0}, "nominal_atomic_percent": {"Ba": 9.49, "O": 63.5, "Si": 27.01}, "method": "The learned potential PET-MAD-S 1.6 cooled 6 melts of about 100 atoms (starting temperature 3900 to 4400 K) at 85 to 96 K/ps, with its pressure corrected to DFT's, to 45% of their starting temperature, and then to 300 K in a few ps. r²SCAN+rVV10 then relaxed each glass's atoms and volume at 0 K. Springs kept the hot anions from pairing. So fast a quench leaves more disorder than a real glass has, and the composition may really crystallise or unmix. VASP then calculated the cells in r²SCAN+rVV10 at one k-point, without spin. A cell counts as relaxed if no force is over 0.15 eV/Å. A learned potential proposes how the ions follow a strain or a field, and directions in which it slides are pinned. That can leave one cell's modulus a fifth too high. The moduli are Voigt's averages, an upper bound. Neighbours are counted within 1.32 times the cation's usual distance to its three nearest anions, and their means are over the cations. The mean bond length averages each kind of bond's median. The formation energy is from the elements' crystals and molecules, whose runs had their own cutoff and k-meshes, with no correction. The electrons' responses are plain r²SCAN's. The spectrum is of independent electrons on a finer mesh, with the empty bands raised by HSE06's shift. Tauc's line is fitted where α is 30,000 to 200,000 per cm, and no gap is given where it ends well below the cells' lowest transitions. The index is at 633 nm, from ε∞ in a finite field, with that spectrum's dispersion.", "check_against_measurements": {"summary": "Against measurements on dense films and bulk glasses of oxides and oxynitrides, this method's mean error, and its root-mean-square error in a change, were: density 1% low and 5% (45 cases); Young's modulus 18% low and 21% (29 cases); index 1% high and 3% (34 cases); dielectric constant κ 3% low and 37% (76 cases); Tauc gap 13% low and 23% (31 cases, and 1 with no value). Over amorphous materials of all sorts, they were 1% high and 2% for 50 bond lengths, and 1% high and 13% for 53 coordination numbers. No formation energy or thermal conductivity was compared.", "properties": {"density": {"bar": "met", "least_change_taken_as_resolved": "12%"}, "Young's modulus": {"bar": "missed, with an error in a change of 21% (23% among films), against a bar of 11% and 64% for predicting no change", "least_change_taken_as_resolved": "26%"}, "refractive index": {"bar": "missed, with an error in a change of 4.1% among films, against a bar of 3.5% and 19% for predicting no change", "least_change_taken_as_resolved": "7%"}, "dielectric constant κ": {"bar": "missed, with an error in a change of 37% (45% among films), against a bar of 15% and 90% for predicting no change", "least_change_taken_as_resolved": "57%"}, "Tauc gap": {"bar": "missed, with an error in a change of 23%, against a bar of 9% and 39% for predicting no change", "least_change_taken_as_resolved": "26%"}, "mean bond length": {"bar": "missed, with an error in a change of 2.7% among films, against a bar of 2% and 22% for predicting no change", "least_change_taken_as_resolved": "4%"}, "mean coordination number": {"bar": "missed, with an error in a change of 13% (15% among films), against a bar of 10% and 69% for predicting no change", "least_change_taken_as_resolved": "17%"}}}, "density_g_per_cm3": {"mean": 3.305, "standard_error": 0.035, "cells": 6}, "youngs_modulus_gpa": {"mean": 58.397, "standard_error": 2.804, "cells": 6}, "refractive_index": {"mean": 1.583, "standard_error": 0.007, "cells": 4}, "static_dielectric_constant": {"mean": 6.953, "standard_error": 0.09, "cells": 4}, "tauc_gap_ev": {"mean": 6.32, "standard_error": 0.024, "cells": 4}, "mean_coordination": {"mean": 4.95, "standard_error": 0.024, "cells": 6}, "mean_bond_length_angstrom": {"mean": 2.114, "standard_error": 0.007, "cells": 6}, "formation_energy_ev_per_atom": {"mean": -3.092, "standard_error": 0.005, "cells": 6}, "reuss_lower_bound_on_youngs_modulus_gpa": 49.931, "neighbours": {"Ba": {"O": {"number": 7.614, "median_distance_angstrom": 2.84}}, "O": {"Ba": {"number": 1.139, "median_distance_angstrom": 2.84}, "Si": {"number": 1.706, "median_distance_angstrom": 1.63}}, "Si": {"O": {"number": 4.012, "median_distance_angstrom": 1.63}}}, "spectrum": {"note": "Near and below the gap it includes the defect states that so fast a quench leaves.", "photon_energy_ev": [5.3, 5.8, 6.3, 6.8, 7.3, 7.8, 8.3, 8.8, 9.3], "epsilon_2": [0.0, 0.005, 0.033, 0.109, 0.221, 0.423, 0.765, 1.179, 1.563]}, "notes_on_the_results": {"remarks": ["HSE06's highest filled and lowest empty levels at Γ, which may be a defect's, lie 5.87, 5.50, 5.08, 5.09 eV apart in the cells. It puts the six levels on each side of the gap 1.05 eV further apart, on average, than r²SCAN does.", "Tauc's line is fitted to the cells' mean r²SCAN spectrum of independent electrons, raised by that much, where α is 30,000 to 200,000 cm⁻¹. α first reaches 10,000 cm⁻¹ at 6.50 eV and 100,000 cm⁻¹ at 7.90 eV.", "The cells' own indices are 1.578, 1.600, 1.587, 1.566, and those cells' mean density is 3.320 g/cm³."]}, "run_times": ["melt and quench on the learned potential PET-MAD-S 1.6 (with VASP's single points, to correct its pressure), 6 runs (99 to 101 atoms): 4,424 to 7,180 s each on 4 vCPUs (AMD EPYC, Intel Xeon).", "r²SCAN+rVV10 relaxation in VASP, 6 runs (99 to 101 atoms): 384 to 1,284 s each on 16 vCPUs (AMD EPYC, Intel Xeon).", "r²SCAN response to a field in VASP, 4 runs (99 to 101 atoms): 1,117 to 2,706 s each on 16 vCPUs (AMD EPYC, Intel Xeon).", "r²SCAN response to a field in VASP (again, by damped steps, as the Born charges had missed their sum rule) (99 atoms): 3,564 s on 16 vCPUs (AMD EPYC).", "r²SCAN+rVV10 force constants in VASP, 4 runs (99 to 101 atoms): 369 to 794 s each on 16 vCPUs (AMD EPYC, Intel Xeon).", "r²SCAN+rVV10 elastic constants in VASP, 6 runs (99 to 101 atoms): 745 to 1,370 s each on 16 vCPUs (AMD EPYC, Intel Xeon).", "HSE06 levels in VASP, 4 runs (99 to 101 atoms): 163 to 357 s each on 16 vCPUs (AMD EPYC, Intel Xeon).", "r²SCAN optical spectrum in VASP, 4 runs (99 to 101 atoms): 549 to 957 s each on 16 vCPUs (AMD EPYC, Intel Xeon)."]}